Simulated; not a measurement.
{"formula": "Sc2Al", "space_group": "P6_3/mmc", "property": "electric field gradients and quadrupole couplings", "method": {"name": "r²SCAN", "program": "dft", "known_error": "In our tests on 74 crystals, none a known magnet or with a U, 83 quadrupole couplings lay typically 10% from the measured ones, but small ones can be far off, and in four salts with nearly degenerate d orbitals Fe's Mössbauer splittings were mostly 1.6 to 3 times too large."}, "notes": ["The gradients are for atoms at rest. Vzz is the tensor's principal value of largest size. A coupling is the size of eQVzz/h, for the isotope's tabulated quadrupole moment Q (Stone, IAEA, INDC(NDS)-0833, 2021). A site's number counts its element's sites in the structure's order.", "The gradients are those of the magnetic state, whose order, uneven filling of the orbitals or slight distortion can give a site a gradient or an asymmetry that the structure's symmetry forbids. Where it makes a site's atoms differ, the largest is given. An NQR line leaves out the hyperfine field of that order, which would split it."], "caution": "Some of these results are doubtful; see the notes after them.", "values": {"sites": {"Sc1": {"Vzz_1e21_V_per_m2": -1.5, "asymmetry": 0.0, "isotope": "45Sc", "quadrupole_coupling_size_MHz": 7.98, "highest_NQR_line_MHz": 1.71}, "Sc2": {"Vzz_1e21_V_per_m2": 0.76, "asymmetry": 0.0, "isotope": "45Sc", "quadrupole_coupling_size_MHz": 4.04, "highest_NQR_line_MHz": 0.867}, "Al": {"Vzz_1e21_V_per_m2": 0.81, "asymmetry": 0.0, "Vzz_axis": "along c (towards a neighbouring Sc)", "isotope": "27Al", "quadrupole_coupling_size_MHz": 2.86, "highest_NQR_line_MHz": 0.857}}}, "structure": {"cell": {"a": 4.89, "c": 6.166}, "sites": [["Sc", "2a", 0, 0, 0], ["Sc", "2c", "1/3", "2/3", 0.25], ["Al", "2d", "1/3", "2/3", 0.75]], "relaxed_in": "r²SCAN", "starting_structure": "a calculated one from the Materials Project"}, "ground_state": {"method": "r²SCAN", "program": "dft", "energy_above_hull_meV_per_atom": 0, "magnetic_order": "ferromagnetic"}, "notes_on_the_results": {"notes": ["By Löwdin's projections, Al's p orbital along the axis of Vzz holds 0.94 electrons, and the two across it 0.99 each on average. These counts move charge from anions to cations, so they compare only between sites with like neighbours, and to about 0.03 electron. So small an imbalance says little about the gradient.", "At Sc1 and Sc2, a coarser mesh of k-points may change the gradient by up to a quarter, or by 0.04 × 10²¹ V/m² where it is small.", "The remaining notes are on the crystal's structure and ground state.", "DFT often gives a metal weak moments that the real one lacks, so this one's may not be real."]}, "run_times": {"this_property": ["r²SCAN single point with electric field gradients, 2 runs (6 atoms, spin-polarised): 15 s (1,859 k-points) and 34 s (3,757 k-points) on 16 vCPUs (AMD EPYC).", "r²SCAN single point (6 atoms, 800 k-points, spin-polarised): 28 s on 4 vCPUs (AMD EPYC).", "Together these used 15 vCPU-minutes."]}}